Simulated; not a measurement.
{"formula": "SrCa2Zn3", "space_group": "P4/mmm", "property": "electric field gradients and quadrupole couplings", "method": {"name": "r²SCAN", "program": "dft", "known_error": "In our tests on 74 crystals, 83 quadrupole couplings of various elements lay typically 10% from the measured ones, and within 25% four times in five, though small ones can be far off."}, "notes": ["The gradients are for atoms at rest. Vzz is the tensor's principal value of largest size. A coupling is the size of eQVzz/h, for the isotope's tabulated quadrupole moment Q (Stone, IAEA, INDC(NDS)-0833, 2021). A site's number counts its element's sites in the structure's order."], "caution": "Some of these results are doubtful; see the notes after them.", "structure": {"cell": {"a": 3.739, "c": 11.138}, "sites": [["Sr", "1a", 0, 0, 0], ["Ca", "2g", 0, 0, 0.3399], ["Zn", "1d", 0.5, 0.5, 0.5], ["Zn", "2h", 0.5, 0.5, 0.1863]], "relaxed_in": "r²SCAN", "starting_structure": "a calculated one from the Alexandria database"}, "values": {"sites": {"Sr": {"Vzz_1e21_V_per_m2": -2.17, "asymmetry": 0.0, "isotope": "87Sr", "quadrupole_coupling_size_MHz": 16.0, "highest_NQR_line_MHz": 2.66}, "Ca": {"Vzz_1e21_V_per_m2": 0.6, "asymmetry": 0.0, "isotope": "43Ca", "quadrupole_coupling_size_MHz": 0.587, "highest_NQR_line_MHz": 0.126}, "Zn1": {"Vzz_1e21_V_per_m2": -0.75, "asymmetry": 0.0, "Vzz_axis": "along c (towards a neighbouring Zn)", "isotope": "67Zn", "quadrupole_coupling_size_MHz": 2.22, "highest_NQR_line_MHz": 0.667}, "Zn2": {"Vzz_1e21_V_per_m2": -0.06, "asymmetry": 0.0, "Vzz_axis": "along c (towards a neighbouring Zn)", "isotope": "67Zn", "quadrupole_coupling_size_MHz": 0.167, "highest_NQR_line_MHz": 0.05}}}, "ground_state": {"method": "r²SCAN", "program": "dft", "energy_above_hull_meV_per_atom": 42, "magnetic_order": "none"}, "notes_on_the_results": {"notes": ["At Zn2, a coarser mesh of k-points changes the gradient by 37%.", "At Sr and Ca, a coarser mesh of k-points may change the gradient by up to a quarter, or by 0.04 × 10²¹ V/m² where it is small."]}, "run_times": {"this_property": ["r²SCAN single point with electric field gradients (6 atoms, 2,420 k-points): 10 s on 16 vCPUs (AMD EPYC).", "r²SCAN single point with electric field gradients (6 atoms, 1,152 k-points): 21 s on 4 vCPUs (AMD EPYC).", "Together these used 4.1 vCPU-minutes."]}}